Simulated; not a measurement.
{"formula": "Ru2NbAl", "space_group": "Fm-3m", "property": "relaxed structure and formation energy", "method": {"name": "r²SCAN", "program": "dft", "known_error": "On alloys and other crystals with few anions or none in our tests, it missed measured formation enthalpies by 0.05 eV per atom and volumes by 1.5% on average."}, "notes": ["A learned potential took the relaxation's first steps, and DFT finished it. No distortion of lower symmetry was looked for, except any that an order of spins or orbitals brings, so the crystal may be unstable against one.", "The hull is built from a list of measured and predicted phases of these elements, in the same method. Most of those were relaxed by a learned potential and then loosely by DFT, which in a few left the potential's cell as it was.", "In our tests the cohesive energies of 22 transition metals missed by 0.4 eV per atom on average, and a compound carries its elements' errors in proportion.", "The states at the Fermi level are averaged over about 0.1 eV.", "The formation energy is relative to hcp Ru, bcc Nb and fcc Al.", "Our list of phases has no other structure of this formula, so none was compared."], "structure": {"cell": {"a": 6.154}, "sites": [["Ru", "8c", 0.25, 0.25, 0.25], ["Nb", "4a", 0, 0, 0], ["Al", "4b", 0.5, 0.5, 0.5]], "relaxed_in": "r²SCAN", "before_relaxation": {"source": "a measured one from the Crystallography Open Database", "space_group": "Fm-3m", "cell": {"a": 6.135}, "sites": [["Ru", "8c", 0.25, 0.25, 0.25], ["Nb", "4a", 0, 0, 0], ["Al", "4b", 0.5, 0.5, 0.5]]}}, "values": {"formation_energy_eV_per_atom": -0.749, "energy_above_hull_meV_per_atom": 0, "cohesive_energy_eV_per_atom": 6.4, "band_gap_eV": 0.0, "states_at_fermi_level_per_eV_per_atom": 0.04, "unenhanced_sommerfeld_coefficient_mJ_per_K2_per_mol_of_atoms": 0.08, "density_g_per_cm3": 9.18, "volume_Å3_per_atom": 14.57, "magnetic_order": "none", "dimensions_of_bonding": 3, "is_polar": false, "nearest_neighbours_Å": {"Ru–Al": 2.66, "Ru–Nb": 2.66}, "neighbours": {"Ru": "4 Nb at 2.66 Å, 4 Al at 2.66 Å and 6 Ru at 3.08 Å", "Nb": "8 Ru at 2.66 Å and 6 Al at 3.08 Å", "Al": "8 Ru at 2.66 Å and 6 Nb at 3.08 Å"}, "lowest_mixture_of_other_formulas": [{"formula": "NbRu6Al5", "space_group": "Immm", "share_of_atoms": 0.6, "formation_energy_eV_per_atom": -0.734, "structure_is_from": "Alexandria"}, {"formula": "NbRu", "space_group": "Immm", "share_of_atoms": 0.4, "formation_energy_eV_per_atom": -0.309, "structure_is_by_analogy": true}], "energy_above_that_mixture_meV_per_atom": -185}, "measured": ["Measured at an unlisted temperature: a = 6.135 Å (Cerba et al., Journal of Alloys and Compounds 201, 57, 1993; COD 1523383). The relaxed volume is 0.9% larger.", "Measurements find no magnetic order, down to 2 K, by magnetisation measurements, on a polycrystal (apart from clusters of magnetic defects; Mondal et al., arXiv:1807.06608, 2018).", "Measured: volume 14.43 Å³/atom (diffraction)."], "notes_on_the_results": {"notes": ["The relaxed crystal is itself among the listed phases, one from the Materials Project, and the Materials Project or the COD lists a sample in its space group.", "No lower state came from starting with parallel spins.", "It has no gap, as the valence and conduction bands overlap, by at least 0.22 eV."]}, "run_times": {"relaxation_and_ground_state": ["r²SCAN single point, 4 runs (4 atoms): from 1 s (8×8×8 k-mesh, light settings) to 4 s (8×8×8 k-mesh, spin-polarised, light settings) on 4 vCPUs (AMD EPYC), summing to 10 s.", "r²SCAN relaxation, 2 runs (4 atoms, 4 steps): 10 s (9×9×9 k-mesh) and 12 s (15×15×15 k-mesh) on 4 vCPUs.", "r²SCAN single point with band energies, 4 runs (4 atoms, 9×9×9 k-mesh): from 2 s (bands at 13 k-points) to 6 s (bands at 377 k-points) on 4 vCPUs (AMD EPYC), summing to 15 s.", "Together these used 3.1 vCPU-minutes."]}}